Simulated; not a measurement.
{"formula": "Ge2TeSe", "space_group": "R3m", "property": "point defect", "of": {"defect": "Se vacancy"}, "method": {"name": "r²SCAN+rVV10 supercell at one k-point, searched from several starting structures in PBEsol, corrected for its size, and set against HSE06's band edges", "program": "VASP 6.6.1, with our DFT code for the band edges and the permittivity, and pydefect 0.10.1 for the correction", "known_error": "Seven anion vacancies' levels were 0.6 eV from measured ones on average; formation energies were 0.5 eV off for Schottky and Frenkel pairs, nearly all in halides, and a like calculation of neutral oxygen vacancies was 0.8 eV off."}, "notes": ["Charges from +2 to −4 were calculated, in a supercell of 48 atoms whose images lie 11.4 Å apart. There, at one mean-value k-point, away from Γ, VASP relaxed 24 defect structures with PBEsol, and then, with r²SCAN+rVV10, the best at each charge that the defect held. A relaxation stops, often at its first step in the second functional, once it is predicted to gain under 4 meV more in the first or 8 meV in the second, and that gain is counted. One that runs out of steps may have up to 50 meV left. The size correction (after Kumagai and Oba) uses a static permittivity of 16 to 26 by axis.", "The remaining notes are on the crystal's structure and ground state.", "With spin–orbit coupling a gap in r²SCAN+rVV10 is usually too narrow, so it needn't be nearer the real one than the gap without."], "caution": "Some of these results are doubtful; see the notes after them.", "values": {"host_band_gap_eV": 0.45, "stable_charges": [0, -1, -2], "further_charges_may_be_stable": true, "transition_levels": [{"charges": "0/-1", "above_valence_band_eV": 0.01, "below_conduction_band_eV": 0.44, "kind": "shallow acceptor"}, {"charges": "-1/-2", "above_valence_band_eV": 0.04, "below_conduction_band_eV": 0.41, "kind": "shallow acceptor"}], "formation_energy_with_fermi_level_at_valence_band_top_eV": {"+2": 2.07, "0": 1.83, "-1": 1.84, "-2": 1.88}, "formation_energy_with_fermi_level_in_mid_gap_eV": null, "growth_for_these_energies": {"favours_the_defect": "most", "chemical_potentials_from_elements_at_0_K_eV": {"Se": -0.48}, "in_equilibrium_with": ["the phases into which the crystal would decompose, in its place", "elemental Ge", "solid GeSe from Alexandria"]}, "opposite_growth": {"chemical_potentials_from_elements_at_0_K_eV": {"Se": -0.42}, "in_equilibrium_with": ["the phases into which the crystal would decompose, in its place", "solid GeSe from Alexandria", "solid GeSe₂ from the Materials Project"], "adds_to_formation_energy_eV": 0.07}}, "structure": {"cell": {"a": 3.941, "c": 23.933}, "sites": [["Ge", "3a", 0, 0, 0], ["Ge", "3a", 0, 0, 0.17], ["Te", "3a", 0, 0, 0.5681], ["Se", "3a", 0, 0, 0.3864]], "relaxed_in": "r²SCAN+rVV10", "starting_structure": "a calculated one from the Alexandria database"}, "ground_state": {"method": "r²SCAN+rVV10", "program": "our DFT code", "energy_above_hull_meV_per_atom": 85, "magnetic_order": "none"}, "notes_on_the_results": {"notes": ["Aligned by the mean electrostatic potential, HSE06's valence-band top lies 0.04 eV below r²SCAN+rVV10's, and its conduction-band bottom 0.15 eV above r²SCAN+rVV10's, whose gap is 0.26 eV with the supercell's settings. These values leave out spin–orbit coupling, which narrows the ground state's gap by 0.14 eV. Unless it is said below, a deep level stays put while those edges move, so its depth changes by that edge's shift.", "The level (0/−1) is shallow: no deeper state of its hole was found by a search that began in PBEsol, and a hydrogen-like model with a calculated band mass of 0.4 free-electron masses binds it by roughly 0.011 eV. The level (−1/−2) is shallow: no deeper state of its hole was found by a search that began in PBEsol, and a hydrogen-like model with a calculated band mass of 0.4 free-electron masses binds it by roughly 0.044 eV. At a charge of −2 and −3 the hole has a wide orbital made of the band's own states, so that hole's energy is counted from the valence-band top, and moves with it from r²SCAN to HSE06.", "At a charge of −2, one Ge atom nearby moves 3.2 Å, into the empty site, and then has 5 Ge at 2.62 to 3.11 Å. At a charge of −3, with one unpaired electron and 42% of the atoms' spin on two Ge and one Te, one Ge atom nearby moves 3.2 Å, into the empty site, and then has 5 Ge at 2.58 to 3.03 Å. At a charge of −4, one Ge atom nearby moves 3.2 Å, into the empty site, and then has 5 Ge at 2.55 to 2.82 Å.", "At a charge of +2 it or the atoms near it can rearrange, but the best such structure that was found misses being stable by 0.24 eV where it comes nearest: its 3 nearest Ge (at first 2.61 Å away) move about 0.15 Å outwards.", "These energies put the crystal 85 meV per atom above its competing phases of other formulas, so it is taken as level with them, which narrows the chemical potentials' range or fixes them.", "At a charge of −4 at least one starting structure didn't settle, or rearranged the whole cell, and is left out. The spin isn't settled, since with two unpaired electrons the charge of −2 lies only about 0.11 eV higher than with none. At a charge of −3 or −4 the defect has more electrons than its kind usually holds. The extra electrons may be trapped on the host's atoms beside it, and no run shows whether they would be lower if trapped far away.", "A charge more negative than −2 would be unusual for this defect, and isn't counted. Whether a charge more negative than −2 is stable isn't known, since that turns on an energy that this method can't give.", "These numbers aren't settled, and are only for information. With the Fermi level at the valence-band top, the formation energy came out at 1.96 eV at a charge of −3 and 2.34 eV at −4. Counted from the valence-band top, the runs put the level (−2/−3) at 0.08 eV and the level (−3/−4) at 0.38 eV. In mid-gap the formation energy came out at 1.28 eV.", "With the Fermi level at the valence-band top, the formation energy is 2.03 eV at a charge of +1. By these runs that charge is never stable, and in a larger cell the defect may not keep it.", "No growth is in equilibrium with so unstable a crystal. Its own atoms' chemical potentials are on average 0.09 eV higher than those that are used, and one element's may be many times that, which would shift the formation energies, but not the levels.", "Each charge's spin was chosen at a k-point that splits degenerate levels, and in PBEsol unless another came close there, so a higher one may be the true one. At a charge of −2, −3 and −4 it has in effect become Ge on Se's site beside a vacancy of Ge. No barrier to that change was calculated, so a plain vacancy may persist, with other levels. Only the nearest neighbours are listed, so longer bonds may be left out.", "The remaining notes are on the crystal's structure and ground state.", "Another structure of this formula, one from the Materials Project in space group R-3m, whose strongest bonds, judged by their lengths, form a three-dimensional network, lies 11 meV per atom below the crystal.", "In r²SCAN+rVV10, a gap as narrow as this crystal's is often half the real one, or less."]}, "run_times": {"this_property": ["Our DFT code, r²SCAN single point, 2 runs (4 atoms): 5 s (100 k-points) and 7 s (432 k-points) on 4 vCPUs (AMD EPYC).", "Our DFT code, r²SCAN single point with band energies, 6 runs (4 atoms, 256 k-points): from 6 s (bands at 23 k-points) to 10 s (bands at 152 k-points) on 4 vCPUs (AMD EPYC), summing to 45 s.", "Our DFT code, HSE06 single point with band energies (4 atoms, 196 k-points, bands at 6 k-points): 80 s on 16 vCPUs (AMD EPYC).", "Our DFT code, r²SCAN DFPT Γ-point phonons, permittivity and Born charges with their ground state (4 atoms, 256 k-points, 864-point k-mesh for the density and further k-points of its own for the field's response): 37 s on 16 vCPUs (AMD EPYC).", "pydefect, finite-size charge corrections, 26 runs: 2 to 5 s each on 4 vCPUs (AMD EPYC), summing to 72 s.", "Its runs, timed or not, include those on the perfect crystal, and any on an element, but not those behind its hull of competing phases."]}}